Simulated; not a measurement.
{"title": "Selective deposition: binding and first reactions of RuCpEt(CO)₂ [dicarbonyl(cyclopentadienyl)(ethyl)ruthenium] on hydroxylated monoclinic ZrO₂(-111), with 4.5 bridging OH per nm²", "notation": "A star marks what is bound to the surface. Cp is cyclopentadienyl, Et is ethyl and CO is carbonyl.", "series": [{"series": "Selective deposition: RuCpEt(CO)₂ [dicarbonyl(cyclopentadienyl)(ethyl)ruthenium] on each surface", "what_changes": "the surface"}, {"series": "Selective deposition: each precursor on hydroxylated monoclinic ZrO₂(-111), with 4.5 bridging OH per nm²", "what_changes": "the precursor"}], "method": {"slab": "The slab was cut from the bulk crystal, with 3 trilayers, of which the lowest is held. Water was split on it, at places that were sought with the learned potential PET-MAD and ranked in r²SCAN+rVV10. Its back has the same ending, which is held too. For this record DFT relaxed all but the 45 held atoms of the slab's 126 (Zr₃₆H₁₂O₇₈), in a periodic cell of 11.97 by 12.18 Å at 114° (1.33 nm²) that is 32.5 Å high.", "dft": "Plane-wave PAW DFT, with a cutoff of 540 eV (around which the plane waves fade out), the Γ point alone, Gaussian smearing of 0.01 eV and a dipole correction. Each gas is one molecule in a box, at the same cutoff. Structures were converged on r²SCAN+rVV10's own forces, to 0.03 eV/Å unless a doubt says otherwise, by our optimiser, in which a learned potential only chooses the next point. Each energy is then a single point with a search for lower electronic states, magnetic ones included. The values in HSE06-D3(BJ), optB88-vdW, rev-vdW-DF2 and ωB97M-V are such single points on r²SCAN+rVV10's structures, and not those methods' own minima or saddles. ωB97M-V was run only where r²SCAN+rVV10 gives the slab a gap of over 1.2 eV in all the states concerned.", "search_for_poses": "Poses of the whole molecule were proposed by the learned potential PET-MAD-S 1.6.0 and another learned potential, from 240 starts and by brief heating. DFT relaxed 6 of the lowest. The bound state is the lowest that stayed whole, of those and of the reactions' own starts, and a lower one may exist.", "search_for_reactions": "The sorts of reaction were chosen by rule, from the molecule's groups and the face's sites. Each was searched with the potential PET-MAD (PET-MAD-S 1.6, learned from r²SCAN without spin), with D3(BJ) added, from many docked starts at a few sites of each kind and from the lowest poses, by climbing from half-made bonds and by driving them. A second search with a learned potential proposed further paths. DFT followed the likeliest paths of the likeliest sorts, going by their tops and by how firmly their products are held. A product is its own path's, and a lower one may lie at another site. A saddle has a negative curvature in DFT, and was followed down on both sides. No barrier was searched for between the gas, the bound state and a path's own start. A lower path, or another reaction altogether, may exist.", "warnings": "The optimiser's points go through the program's interface for dynamics, which can warn of a trajectory's energy whenever the search jumps to an unrelated structure. A real change of electronic state at a given structure shows against its single point, and is then listed as a doubt.", "states": "All of these are r²SCAN+rVV10's, unless a key names another method. An atom's number is its place in the cell, and a bonded neighbour is any atom within about 1.3 times the sum of the covalent radii, which at a saddle can be a mere contact. Energies count from the surface before the step, with any arriving gas far away. An imaginary wavenumber is from DFT's curvature along a direction that the optimiser's model gave, so its size is a lower limit. Atoms' moments are Hirshfeld's. A slab's gap and edges are those of the whole thin slab at its k-points, surface states and underside included, so they aren't the material's own. Where a molecule has no bound empty level, its LUMO is a state of its box. The dipole is the whole cell's, and is positive where its positive end is on top. Lists of vibrations hold the other atoms still, and so can give a smaller imaginary one. Positions are those of the molecule and the atoms that hold it, with the vacuum along +z."}, "known_errors": ["This method's transition states missed our check against measurements: r²SCAN+rVV10 put 18 of 19, mostly of small molecules on silicon and metals, lower against the gas than experiments do, and was off by 0.38 eV on average (76% of their mean size, or 3.7 decades in a rate at 250 °C), and rev-vdW-DF2 by 0.30 eV (59%). A second check judged r²SCAN+rVV10's mean errors by pass marks that we fixed beforehand. Its measurements are mostly of small molecules, and its desorptions mostly of weakly bound ones, near 200 K. The 55 free-energy barriers to desorption from metals were 22% off, mostly too high, which passes, but is no better than guessing one value for all (rev-vdW-DF2 was 30% off, mostly too low, and misses). Without Au and Ag r²SCAN+rVV10's error is 32%, which would miss. The 31 on bare oxides and graphite were 18% off, which passes (rev-vdW-DF2 was 29% off, and misses). The 20 prefactors of desorption were 1.5 decades off, mostly too high, which only just passes, but is no better than guessing one value for all. The 16 free-energy barriers to a first reaction on metals were 26% off, mostly too low, which misses (rev-vdW-DF2 was 26% off, mostly too low, and misses). The 14 free-energy barriers to a layer's decomposition on metals were 51% off, mostly too high, which misses, and is no better than guessing one value for all (rev-vdW-DF2 was 50% off, and misses). The worst was four times too high, in a perfect layer that left its fragments no free site, and 3 more layers gave no value. The 10 chances that a precursor reacts at a collision were 4.2 decades off, too high in 8, which misses, and is no better than guessing one value for all (rev-vdW-DF2 was 4.0 decades off, too high in 8, and misses). About half of those references are our estimates from the dose that saturates a face, whereas the calculation is for its best site. The 12 chances that H₂ or CH₄ reacts at a collision with a metal were 1.6 decades off, too high in 12, which passes (rev-vdW-DF2 was 1.0 decades off, too high in 10, and passes). The 43 full layers' densities were 27% off, which misses. On metals the outcome was right for 42 of 43 molecules that react on heating, and 18 of 27 that leave whole, which misses. Another 5 of its slowest cases hadn't ended. No rate was checked for a precursor of Mo, Ru or Hf, on a native oxide, or for any precursor on a layer.", "In r²SCAN+rVV10, 39 bound states moved by 0.02 eV on average (1% of the binding), and by 0.2 eV at most. The tops of 34 fastest reactions moved by 0.11 eV (11% of the barrier): four were lower by 0.1 to 0.5 eV, and three were higher, the worst by 0.8 and 1.2 eV. Once a slower reaction's top fell by 0.5 eV, which made it the fastest. Both searches share their potentials and their rules for sites, so they can miss the same path.", "Outside the rates, energies are electronic ones, extrapolated to no smearing, with no zero-point, thermal or entropy terms and no spin–orbit coupling. They hold for this slab and coverage, and the slab's size wasn't varied for this case.", "The face is one ideal slab, without steps, defects or impurities other than any that its description names, and it carries one such molecule in each cell.", "These are calculated steps on ideal slabs, and no forecast of whether or where a film grows, even where the methods agree. A rule that we built on such steps called 22 of 50 published cases of selective deposition rightly (44%), where always saying “no selectivity” gets 25."], "doubts": ["Some of these results are doubtful; see the notes after them."], "binding": {"value": {"quantity": "adsorption energy, which is negative where it binds. With its sign turned it's the barrier to desorption, if none lies in the way of adsorption", "eV": {"r²SCAN+rVV10": -0.96, "HSE06-D3(BJ)": -1.05, "optB88-vdW": -0.95, "rev-vdW-DF2": -0.71, "ωB97M-V": -0.96}, "agreement": "The slab's 5 methods with dispersion agree on the sign, and span 0.34 eV, or 35% of r²SCAN+rVV10's value."}, "relaxed_poses_above_the_lowest_in_r²SCAN+rVV10_eV": "0.00, 0.00, 0.03, 0.10, 0.12, 0.12. These are the relaxations' own energies, before any search for a lower magnetic state.", "held_by": "1 bond between its O and the face's Zr and 1 hydrogen bond between its O and the face's H", "shortest_distances_Å": {"its O to the face's Zr": 2.63, "its O to the face's H": 1.93}, "states": {"the surface alone": {"bonded_neighbours_Å": {"Zr104": "O83 2.07, O87 2.14, O106 2.17, O113 2.18, O116 2.22, O109 2.27, O120 2.36", "H121": "O115 0.96"}, "bader_charges_e": {"Zr104": 2.7, "H121": 0.57}, "gap_eV": {"r²SCAN+rVV10": 4.43, "HSE06-D3(BJ)": 5.56}, "band_edges_from_the_vacuum_eV": {"r²SCAN+rVV10": {"highest_filled": -6.52, "lowest_empty": -2.09}, "HSE06-D3(BJ)": {"highest_filled": -7.22, "lowest_empty": -1.67}}, "dipole_e_Å": 0.0}, "the free molecule": {"bonded_neighbours_Å": {"Ru127": "8 C at 1.85 to 2.30", "O146": "C145 1.15", "O148": "C147 1.15"}, "bader_charges_e": {"Ru127": 0.85, "O146": -1.2, "O148": -1.2}, "homo_lumo_gap_eV": {"r²SCAN+rVV10": 4.11, "HSE06-D3(BJ)": 5.02}}, "the bound molecule": {"bonded_neighbours_Å": {"Zr104": "8 O at 2.09 to 2.63", "H121": "O115 0.96", "Ru127": "8 C at 1.83 to 2.29", "O146": "C145 1.16", "O148": "C147 1.16, Zr104 2.63"}, "bader_charges_e": {"Zr104": 2.71, "H121": 0.6, "Ru127": 0.86, "O146": -1.23, "O148": -1.24, "sum over the atoms from the gas": -0.01}, "gap_eV": {"r²SCAN+rVV10": 4.0, "HSE06-D3(BJ)": 4.89}, "dipole_e_Å": 0.54}}, "vibrations": {"method": "r²SCAN+rVV10, harmonic, with imaginary wavenumbers written as negative", "moving_atoms": "C9H12O3Ru", "zero_point_energy_less_the_reactants_eV": 0.05, "wavenumbers_per_cm": [3777, 3651, 3242, 3231, 3222, 3203, 3158, 3097, 3072, 3058, 3026, 2990, 2023, 1945, 1489, 1484, 1474, 1462, 1450, 1396, 1378, 1374, 1296, 1260, 1199, 1131, 1103, 1078, 1039, 1031, 1027, 977, 975, 955, 928, 885, 857, 842, 841, 825, 804, 787, 712, 635, 620, 616, 596, 562, 548, 544, 531, 525, 496, 472, 385, 363, 332, 320, 318, 265, 257, 249, 166, 157, 149, 146, 121, 114, 84, 67, 54, 46, 42, 35, 28]}, "positions_Å": "Zr104 4.97 7.23 14.84; O115 1.03 9.94 15.75; H121 1.56 10.56 16.27; Ru127 5.25 10.50 18.71; C128 6.16 12.42 19.55; C129 6.94 12.01 18.42; C130 7.52 10.76 18.73; C131 7.09 10.38 20.05; C132 6.27 11.43 20.55; H133 5.60 13.34 19.63; H134 7.06 12.56 17.49; H135 8.16 10.18 18.08; H136 7.37 9.48 20.57; H137 5.78 11.43 21.51; C138 2.86 10.94 20.65; C139 3.72 9.82 20.08; H140 2.16 10.54 21.40; H141 2.25 11.42 19.87; H142 3.45 11.72 21.13; H143 3.09 9.08 19.58; H144 4.27 9.30 20.87; C145 3.87 11.16 17.68; O146 2.98 11.58 17.08; C147 5.18 8.86 17.89; O148 5.19 7.82 17.39"}, "reactions": [{"sort": "exchange of its C₅H₅ with the face's O–H", "equation": "O–H* + RuCpEt(CO)₂ → O–RuEt(CO)₂* + CpH", "reacting_bonds": {"where_the_path's_search_began": "at an OH bonded to two Zr, with that group's own hydrogen", "bonds_to_form": ["H126–C128", "Ru127–O118"], "bonds_to_break": ["O118–H126"], "bonds_free_to_break_or_stay": ["Ru127–C128", "Ru127–C129", "Ru127–C130", "Ru127–C131", "Ru127–C132"]}, "outcome": "Two saddles were found on the path. The product has a lower form, which DFT relaxed from another start, and the way to it wasn't calculated.", "doubts": ["Some of these results are doubtful; see the notes after them."], "values": [{"quantity": "barrier, from the bound molecule to the highest saddle", "eV": {"r²SCAN+rVV10": 1.31, "HSE06-D3(BJ)": 1.31, "optB88-vdW": 1.14, "rev-vdW-DF2": 1.24, "ωB97M-V": 1.76}, "agreement": "The slab's 5 methods with dispersion span 0.62 eV, or 47% of r²SCAN+rVV10's value."}, {"quantity": "energy of the highest saddle, from the reactants apart", "eV": {"r²SCAN+rVV10": 0.35, "HSE06-D3(BJ)": 0.26, "optB88-vdW": 0.19, "rev-vdW-DF2": 0.52, "ωB97M-V": 0.8}, "agreement": "The slab's 5 methods with dispersion agree on the sign, and span 0.61 eV, or 174% of r²SCAN+rVV10's value."}, {"quantity": "reaction energy with all the products on the surface, from the reactants apart", "eV": {"r²SCAN+rVV10": 0.23, "HSE06-D3(BJ)": 0.1, "optB88-vdW": 0.04, "rev-vdW-DF2": 0.41, "ωB97M-V": 0.56}, "agreement": "The slab's 5 methods with dispersion agree on the sign, and span 0.52 eV, or 226% of r²SCAN+rVV10's value."}, {"quantity": "reaction energy with the by-product in the gas, from the reactants apart", "eV": {"r²SCAN+rVV10": 1.21, "HSE06-D3(BJ)": 1.11, "optB88-vdW": 0.96, "rev-vdW-DF2": 1.2, "ωB97M-V": 1.6}, "agreement": "The slab's 5 methods with dispersion agree on the sign, and span 0.64 eV, or 53% of r²SCAN+rVV10's value."}, {"quantity": "the same, with the product in its settled form", "eV": {"r²SCAN+rVV10": 0.43, "HSE06-D3(BJ)": 0.35, "optB88-vdW": 0.28, "rev-vdW-DF2": 0.5, "ωB97M-V": 0.73}, "agreement": "The slab's 5 methods with dispersion agree on the sign, and span 0.45 eV, or 105% of r²SCAN+rVV10's value."}, {"quantity": "desorption energy of the by-product, which includes the surface's relaxation afterwards, with no barrier searched for", "eV": {"r²SCAN+rVV10": 0.98, "HSE06-D3(BJ)": 1.01, "optB88-vdW": 0.92, "rev-vdW-DF2": 0.8, "ωB97M-V": 1.05}, "agreement": "The slab's 5 methods with dispersion agree on the sign, and span 0.25 eV, or 26% of r²SCAN+rVV10's value."}], "notes": ["HSE06-D3(BJ)'s values are less sure, since the program warned of saddle 1, saddle 2 and the path's end (dispersion reference change)."], "states": [{"state": "the path's start", "is": "a minimum", "energy_eV": -0.77, "lengths_Å": {"H126–C128": 3.12, "Ru127–O118": 3.64, "O118–H126": 0.96, "Ru127–C128": 2.3, "Ru127–C129": 2.32, "Ru127–C130": 2.31, "Ru127–C131": 2.29, "Ru127–C132": 2.29}, "bonded_neighbours_Å": {"O118": "H126 0.96, Zr98 2.05", "H126": "O118 0.96", "Ru127": "8 C at 1.82 to 2.32", "C128": "H133 1.08, C132 1.41, C129 1.43, Ru127 2.30", "C129": "H134 1.08, C130 1.42, C128 1.43, Ru127 2.32", "C130": "H135 1.08, C129 1.42, C131 1.43, Ru127 2.31", "C131": "H136 1.08, C132 1.43, C130 1.43, Ru127 2.29", "C132": "H137 1.08, C128 1.41, C131 1.43, Ru127 2.29"}, "bader_charges_e": {"O118": -1.22, "H126": 0.53, "Ru127": 0.88, "C128": -0.11, "C129": -0.1, "C130": -0.1, "C131": -0.13, "C132": -0.1, "sum over the atoms from the gas": 0.0}, "gap_eV": {"r²SCAN+rVV10": 3.95, "HSE06-D3(BJ)": 4.8}, "dipole_e_Å": 0.38, "other_bonds_since_the_reactants": "Zr105–O146 formed, and Zr105–O118 parted"}, {"state": "saddle 1", "is": "a saddle", "energy_eV": -0.24, "lengths_Å": {"H126–C128": 2.14, "Ru127–O118": 2.54, "O118–H126": 0.96, "Ru127–C128": 2.85, "Ru127–C129": 2.59, "Ru127–C130": 2.33, "Ru127–C131": 2.34, "Ru127–C132": 2.68}, "angles_deg": {"O118–H126–C128": 131, "Ru127–C128–H126": 66, "H126–O118–Ru127": 95, "C128–Ru127–O118": 64, "C129–Ru127–O118": 83, "C130–Ru127–O118": 114, "C131–Ru127–O118": 109, "C132–Ru127–O118": 77}, "imaginary_wavenumber_per_cm": 67, "bonded_neighbours_Å": {"O118": "H126 0.96, Zr98 2.08", "H126": "O118 0.96", "Ru127": "C147 1.80, C145 1.82, C139 2.11, C130 2.33, C131 2.34", "C128": "H133 1.08, C132 1.40, C129 1.42", "C129": "H134 1.08, C130 1.41, C128 1.42", "C130": "H135 1.08, C129 1.41, C131 1.43, Ru127 2.33", "C131": "H136 1.08, C132 1.43, C130 1.43, Ru127 2.34", "C132": "H137 1.08, C128 1.40, C131 1.43"}, "bader_charges_e": {"O118": -1.23, "H126": 0.55, "Ru127": 0.95, "C128": -0.09, "C129": -0.1, "C130": -0.12, "C131": -0.16, "C132": -0.08}, "gap_eV": {"r²SCAN+rVV10": 3.08, "HSE06-D3(BJ)": 3.9}, "dipole_e_Å": -0.12, "other_bonds_since_the_reactants": "Zr105–O146 formed, and Zr105–O118 parted"}, {"state": "intermediate 1", "is": "a minimum", "energy_eV": -0.48, "lengths_Å": {"H126–C128": 2.05, "Ru127–O118": 2.14, "O118–H126": 0.98, "Ru127–C128": 3.49, "Ru127–C129": 3.12, "Ru127–C130": 2.41, "Ru127–C131": 2.38, "Ru127–C132": 3.11}, "other_bonds_since_the_reactants": "Zr105–O146 formed, and Zr105–O118 parted"}, {"state": "saddle 2", "is": "a saddle", "energy_eV": 0.35, "lengths_Å": {"H126–C128": 1.21, "Ru127–O118": 2.02, "O118–H126": 1.49, "Ru127–C128": 3.16, "Ru127–C129": 2.94, "Ru127–C130": 2.53, "Ru127–C131": 2.54, "Ru127–C132": 2.96}, "angles_deg": {"O118–H126–C128": 152, "Ru127–C128–H126": 55, "H126–O118–Ru127": 97, "C128–Ru127–O118": 56, "C129–Ru127–O118": 73, "C130–Ru127–O118": 100, "C131–Ru127–O118": 99, "C132–Ru127–O118": 72}, "imaginary_wavenumber_per_cm": 456, "bonded_neighbours_Å": {"O118": "Zr98 2.01, Ru127 2.02", "H126": "C128 1.21", "Ru127": "C145 1.78, C147 1.87, C139 2.10, C130 2.53, C131 2.54, O118 2.02", "C128": "H133 1.09, H126 1.21, C132 1.47, C129 1.47", "C129": "H134 1.08, C130 1.37, C128 1.47", "C130": "H135 1.08, C129 1.37, C131 1.46, Ru127 2.53", "C131": "H136 1.08, C132 1.37, C130 1.46, Ru127 2.54", "C132": "H137 1.08, C131 1.37, C128 1.47"}, "bader_charges_e": {"O118": -1.18, "H126": 0.3, "Ru127": 1.04, "C128": -0.16, "C129": -0.05, "C130": -0.11, "C131": -0.13, "C132": -0.06}, "gap_eV": {"r²SCAN+rVV10": 3.12, "HSE06-D3(BJ)": 4.04}, "dipole_e_Å": 0.12, "other_bonds_since_the_reactants": "Zr105–O146 formed, and Zr105–O118 parted"}, {"state": "the path's end", "is": "a minimum", "energy_eV": 0.23, "lengths_Å": {"H126–C128": 1.11, "Ru127–O118": 1.96, "O118–H126": 2.02, "Ru127–C128": 3.25, "Ru127–C129": 2.61, "Ru127–C130": 2.47, "Ru127–C131": 3.0, "Ru127–C132": 3.41}, "bonded_neighbours_Å": {"O118": "Ru127 1.96, Zr98 2.00", "H126": "C128 1.11", "Ru127": "C145 1.77, C147 1.88, C139 2.10, C130 2.47, O118 1.96", "C128": "H133 1.10, H126 1.11, C132 1.49, C129 1.49", "C129": "H134 1.08, C130 1.37, C128 1.49", "C130": "H135 1.08, C129 1.37, C131 1.47, Ru127 2.47", "C131": "H136 1.08, C132 1.35, C130 1.47", "C132": "H137 1.08, C131 1.35, C128 1.49"}, "bader_charges_e": {"O118": -1.17, "H126": 0.09, "Ru127": 1.07, "C128": -0.02, "C129": -0.08, "C130": -0.1, "C131": -0.07, "C132": -0.04}, "gap_eV": {"r²SCAN+rVV10": 2.55, "HSE06-D3(BJ)": 3.52}, "dipole_e_Å": 0.22, "other_bonds_since_the_reactants": "Zr105–O146 formed, and Zr105–O118 parted"}, {"state": "the surface after the step", "is": "a minimum", "lengths_Å": {"Ru127–O118": 1.88}, "bonded_neighbours_Å": {"O118": "Ru127 1.88, Zr98 2.06", "Ru127": "C145 1.77, C147 1.87, C139 2.09, O118 1.88"}, "bader_charges_e": {"O118": -1.17, "Ru127": 1.03}, "gap_eV": {"r²SCAN+rVV10": 2.81, "HSE06-D3(BJ)": 3.83}, "band_edges_from_the_vacuum_eV": {"r²SCAN+rVV10": {"highest_filled": -6.01, "lowest_empty": -3.2}, "HSE06-D3(BJ)": {"highest_filled": -6.58, "lowest_empty": -2.75}}, "dipole_e_Å": -0.13, "other_bonds_since_the_reactants": "Zr105–O146 formed, and Zr105–O118 parted"}, {"state": "the leaving gas", "is": "a molecule of C₅H₆", "lengths_Å": {"H126–C128": 1.1}, "bonded_neighbours_Å": {"H126": "C128 1.10", "C128": "H126 1.10, H133 1.10, C129 1.50, C132 1.50", "C129": "H134 1.08, C130 1.35, C128 1.50", "C130": "H135 1.08, C129 1.35, C131 1.46", "C131": "H136 1.08, C132 1.35, C130 1.46", "C132": "H137 1.08, C131 1.35, C128 1.50"}, "bader_charges_e": {"H126": 0.03, "C128": 0.02, "C129": -0.05, "C130": -0.04, "C131": -0.04, "C132": -0.05}, "homo_lumo_gap_eV": {"r²SCAN+rVV10": 4.15, "HSE06-D3(BJ)": 5.0}}, {"state": "the settled product", "bonded_neighbours_Å": {"O118": "Ru127 1.98, Zr98 1.98", "Ru127": "C147 1.85, C145 1.85, C139 2.09, O118 1.98, O108 2.14"}, "bader_charges_e": {"O118": -1.18, "Ru127": 1.04}, "gap_eV": {"r²SCAN+rVV10": 2.73, "HSE06-D3(BJ)": 3.69}, "dipole_e_Å": -0.41}], "vibrations_at_its_top": {"method": "r²SCAN+rVV10, harmonic, with imaginary wavenumbers written as negative", "moving_atoms": "C9H11O3Ru", "zero_point_energy_less_the_reactants_eV": -0.1, "wavenumbers_per_cm": [3217, 3206, 3192, 3188, 3097, 3079, 3057, 3036, 2987, 2972, 2049, 1930, 1767, 1526, 1504, 1483, 1468, 1464, 1404, 1389, 1330, 1292, 1253, 1214, 1186, 1180, 1127, 1096, 1055, 1041, 995, 976, 965, 932, 931, 926, 859, 839, 832, 761, 718, 707, 681, 665, 604, 594, 576, 532, 512, 504, 501, 468, 304, 287, 273, 251, 191, 170, 163, 154, 132, 121, 103, 95, 85, 76, 72, 54, 44, 33, 11, -455]}, "positions_Å": {"saddle 2": "Zr98 -3.61 9.42 14.45; Zr105 -0.55 10.97 14.70; O118 -3.84 9.17 16.44; H126 -5.24 9.48 16.86; Ru127 -2.98 9.31 18.27; C128 -6.06 9.75 17.71; C129 -5.44 10.92 18.34; C130 -4.82 10.53 19.50; C131 -5.07 9.11 19.70; C132 -5.84 8.66 18.66; H133 -7.03 9.83 17.22; H134 -5.42 11.91 17.90; H135 -4.30 11.18 20.19; H136 -4.77 8.54 20.57; H137 -6.19 7.64 18.52; C138 -0.53 7.41 17.79; C139 -2.04 7.49 17.85; H140 -0.20 6.39 17.54; H141 -0.06 7.66 18.74; H142 -0.12 8.09 17.04; H143 -2.44 6.82 18.63; H144 -2.50 7.21 16.91; C145 -1.66 10.31 17.63; O146 -0.86 11.05 17.19; C147 -2.17 9.32 19.95; O148 -1.64 9.30 20.97", "the surface after the step": "Zr98 -3.63 9.40 14.40; Zr105 -0.55 10.97 14.71; O118 -3.89 8.88 16.38; Ru127 -2.95 9.32 17.94; C138 -0.31 7.66 17.94; C139 -1.82 7.57 18.01; H140 0.13 6.66 17.90; H141 0.10 8.16 18.82; H142 0.03 8.22 17.06; H143 -2.15 7.05 18.91; H144 -2.23 7.05 17.14; C145 -1.59 10.42 17.67; O146 -0.73 11.14 17.33; C147 -2.68 9.61 19.77; O148 -2.58 9.77 20.91"}, "notes_on_the_results": {"doubts": ["Its rate has the by-product leave before the product takes its settled form. If the two go together, the reaction may last more readily than its rate says, by up to 3.2 decades in r²SCAN+rVV10 at 250 °C."]}}, {"sort": "exchange of its Et with the face's O–H", "equation": "O–H* + RuCpEt(CO)₂ → O–Ru(C₅H₅)(CO)₂* + C₂H₆", "reacting_bonds": {"where_the_path's_search_began": "at an OH bonded to two Zr, with that group's own hydrogen", "bonds_to_form": ["H121–C139", "Ru127–O115"], "bonds_to_break": ["O115–H121", "Ru127–C139"]}, "outcome": "Two saddles were found on the path.", "doubts": ["Some of these results are doubtful; see the notes after them."], "values": [{"quantity": "barrier, from the bound molecule to the highest saddle", "eV": {"r²SCAN+rVV10": 1.8, "HSE06-D3(BJ)": 1.8, "optB88-vdW": 1.62, "rev-vdW-DF2": 1.65, "ωB97M-V": 1.76}, "agreement": "The slab's 5 methods with dispersion span 0.18 eV, or 10% of r²SCAN+rVV10's value."}, {"quantity": "energy of the highest saddle, from the reactants apart", "eV": {"r²SCAN+rVV10": 0.84, "HSE06-D3(BJ)": 0.75, "optB88-vdW": 0.68, "rev-vdW-DF2": 0.94, "ωB97M-V": 0.8}, "agreement": "The slab's 5 methods with dispersion agree on the sign, and span 0.26 eV, or 31% of r²SCAN+rVV10's value."}, {"quantity": "reaction energy with all the products on the surface, from the reactants apart", "eV": {"r²SCAN+rVV10": -1.08, "HSE06-D3(BJ)": -1.27, "optB88-vdW": -1.23, "rev-vdW-DF2": -0.88, "ωB97M-V": -1.18}, "agreement": "The slab's 5 methods with dispersion agree on the sign, and span 0.39 eV, or 36% of r²SCAN+rVV10's value."}, {"quantity": "reaction energy with the by-product in the gas, from the reactants apart", "eV": {"r²SCAN+rVV10": -0.79, "HSE06-D3(BJ)": -0.92, "optB88-vdW": -0.87, "rev-vdW-DF2": -0.64, "ωB97M-V": -0.86}, "agreement": "The slab's 5 methods with dispersion agree on the sign, and span 0.28 eV, or 35% of r²SCAN+rVV10's value."}, {"quantity": "desorption energy of the by-product, which includes the surface's relaxation afterwards, with no barrier searched for", "eV": {"r²SCAN+rVV10": 0.29, "HSE06-D3(BJ)": 0.35, "optB88-vdW": 0.36, "rev-vdW-DF2": 0.25, "ωB97M-V": 0.32}, "agreement": "The slab's 5 methods with dispersion agree on the sign, and span 0.11 eV, or 38% of r²SCAN+rVV10's value."}], "states": [{"state": "saddle 2", "is": "a saddle", "energy_eV": 0.84, "lengths_Å": {"H121–C139": 1.12, "Ru127–O115": 2.88, "O115–H121": 2.48, "Ru127–C139": 3.04}, "angles_deg": {"O115–H121–C139": 153, "Ru127–C139–H121": 34, "H121–O115–Ru127": 48, "C139–Ru127–O115": 73}, "imaginary_wavenumber_per_cm": 71, "bonded_neighbours_Å": {"O115": "Zr92 2.06, Zr105 2.09", "H121": "C139 1.12", "Ru127": "C147 1.86, C145 1.89, C130 2.16, C131 2.22, C132 2.26, C129 2.27, C128 2.28", "C139": "H143 1.09, H144 1.09, H121 1.12, C138 1.52"}, "bader_charges_e": {"O115": -1.26, "H121": -0.05, "Ru127": 0.93, "C139": 0.01}, "gap_eV": {"r²SCAN+rVV10": 1.53, "HSE06-D3(BJ)": 2.59}, "dipole_e_Å": 0.93}, {"state": "the path's end", "is": "a minimum", "energy_eV": -1.08, "lengths_Å": {"H121–C139": 1.09, "Ru127–O115": 2.04, "O115–H121": 5.58, "Ru127–C139": 6.03}, "bonded_neighbours_Å": {"O115": "Ru127 2.04, Zr92 2.10, Zr105 2.12", "H121": "C139 1.09", "Ru127": "C145 1.87, C147 1.87, C130 2.22, C131 2.23, C129 2.26, C132 2.29, C128 2.30, O115 2.04", "C139": "H143 1.09, H144 1.09, H121 1.09, C138 1.52"}, "bader_charges_e": {"O115": -1.21, "H121": -0.02, "Ru127": 1.02, "C139": 0.05}, "gap_eV": {"r²SCAN+rVV10": 3.2, "HSE06-D3(BJ)": 4.43}, "dipole_e_Å": 0.66}, {"state": "the surface after the step", "is": "a minimum", "lengths_Å": {"Ru127–O115": 2.04}, "bonded_neighbours_Å": {"O115": "Ru127 2.04, Zr92 2.10, Zr105 2.12", "Ru127": "C145 1.87, C147 1.88, C130 2.22, C131 2.23, C129 2.26, C132 2.29, C128 2.30, O115 2.04"}, "bader_charges_e": {"O115": -1.21, "Ru127": 1.02}, "gap_eV": {"r²SCAN+rVV10": 3.21, "HSE06-D3(BJ)": 4.43}, "band_edges_from_the_vacuum_eV": {"r²SCAN+rVV10": {"highest_filled": -5.39, "lowest_empty": -2.18}, "HSE06-D3(BJ)": {"highest_filled": -6.05, "lowest_empty": -1.62}}, "dipole_e_Å": 0.66}], "notes_on_the_results": {"doubts": ["At saddle 2 none of the step's own bonds is clearly forming or breaking: each is either well beyond a bond's length or little changed by the unstable mode, in which H144 moves most. So it's either a very loose saddle or that of another motion on the way, such as a group's turning. Values that rest on it are this path's, and a better path may lie lower."]}}, {"sort": "loss of its CO to the gas", "equation": "RuCpEt(CO)₂ → Ru(C₅H₅)Et(CO)* + CO", "reacting_bonds": {"where_the_path's_search_began": "at an OH bonded to two Zr", "bonds_to_form": ["Ru127–O119"], "bonds_to_break": ["Ru127–C145"]}, "outcome": "One saddle was found on the path.", "values": [{"quantity": "barrier, from the bound molecule to the highest saddle", "eV": {"r²SCAN+rVV10": 1.98, "HSE06-D3(BJ)": 2.0, "optB88-vdW": 1.85, "rev-vdW-DF2": 1.91, "ωB97M-V": 1.82}, "agreement": "The slab's 5 methods with dispersion span 0.18 eV, or 9% of r²SCAN+rVV10's value."}, {"quantity": "energy of the highest saddle, from the reactants apart", "eV": {"r²SCAN+rVV10": 1.02, "HSE06-D3(BJ)": 0.95, "optB88-vdW": 0.9, "rev-vdW-DF2": 1.2, "ωB97M-V": 0.86}, "agreement": "The slab's 5 methods with dispersion agree on the sign, and span 0.34 eV, or 33% of r²SCAN+rVV10's value."}, {"quantity": "reaction energy with all the products on the surface, from the reactants apart", "eV": {"r²SCAN+rVV10": -0.13, "HSE06-D3(BJ)": -0.31, "optB88-vdW": -0.16, "rev-vdW-DF2": 0.18, "ωB97M-V": -0.5}, "agreement": "The slab's 5 methods with dispersion disagree on the sign, and span 0.68 eV, or 523% of r²SCAN+rVV10's value."}, {"quantity": "reaction energy with the by-product in the gas, from the reactants apart", "eV": {"r²SCAN+rVV10": 0.39, "HSE06-D3(BJ)": 0.19, "optB88-vdW": 0.36, "rev-vdW-DF2": 0.63, "ωB97M-V": -0.01}, "agreement": "The slab's 5 methods with dispersion lie on both sides of zero, and span 0.64 eV, or 164% of r²SCAN+rVV10's value."}, {"quantity": "desorption energy of the by-product, which includes the surface's relaxation afterwards, with no barrier searched for", "eV": {"r²SCAN+rVV10": 0.52, "HSE06-D3(BJ)": 0.5, "optB88-vdW": 0.53, "rev-vdW-DF2": 0.45, "ωB97M-V": 0.49}, "agreement": "The slab's 5 methods with dispersion agree on the sign, and span 0.08 eV, or 15% of r²SCAN+rVV10's value."}], "states": [{"state": "the saddle", "is": "a saddle", "energy_eV": 1.02, "lengths_Å": {"Ru127–O119": 2.66, "Ru127–C145": 2.39}, "angles_deg": {"C145–Ru127–O119": 66}, "imaginary_wavenumber_per_cm": 140, "bonded_neighbours_Å": {"O119": "H125 0.97, Zr97 2.17, Zr103 2.46", "Ru127": "8 C at 1.81 to 2.39", "C145": "O146 1.14, Ru127 2.39"}, "bader_charges_e": {"O119": -1.26, "Ru127": 0.84, "C145": 1.05}, "gap_eV": {"r²SCAN+rVV10": 2.16, "HSE06-D3(BJ)": 3.11}, "dipole_e_Å": 0.34, "other_bonds_since_the_reactants": "Zr100–O148 formed"}, {"state": "the path's end", "is": "a minimum", "energy_eV": -0.13, "lengths_Å": {"Ru127–O119": 2.16, "Ru127–C145": 4.89}, "bonded_neighbours_Å": {"O119": "H125 0.97, Ru127 2.16, Zr97 2.22", "Ru127": "C147 1.80, C139 2.14, C131 2.17, C132 2.17, C130 2.30, C128 2.31, C129 2.35, O119 2.16, Zr103 3.33", "C145": "O146 1.12, Zr101 2.62"}, "bader_charges_e": {"O119": -1.22, "Ru127": 0.85, "C145": 1.17}, "gap_eV": {"r²SCAN+rVV10": 2.38, "HSE06-D3(BJ)": 3.46}, "dipole_e_Å": 0.23, "other_bonds_since_the_reactants": "Zr100–O148, Zr101–C145 and Zr103–Ru127 formed"}, {"state": "the surface after the step", "is": "a minimum", "lengths_Å": {"Ru127–O119": 2.15}, "bonded_neighbours_Å": {"O119": "H125 0.97, Ru127 2.15, Zr97 2.21", "Ru127": "C147 1.80, C139 2.14, C132 2.17, C131 2.17, C130 2.30, C128 2.31, C129 2.34, O119 2.15, Zr103 3.31"}, "bader_charges_e": {"O119": -1.22, "Ru127": 0.84}, "gap_eV": {"r²SCAN+rVV10": 3.01, "HSE06-D3(BJ)": 3.94}, "band_edges_from_the_vacuum_eV": {"r²SCAN+rVV10": {"highest_filled": -4.83, "lowest_empty": -1.82}, "HSE06-D3(BJ)": {"highest_filled": -5.39, "lowest_empty": -1.44}}, "dipole_e_Å": 0.2, "other_bonds_since_the_reactants": "Zr100–O148 and Zr103–Ru127 formed"}]}, {"sort": "scission of its Ru–Et bond", "equation": "RuCpEt(CO)₂ → Ru(C₅H₅)(CO)₂* + Et*", "reacting_bonds": {"where_the_path's_search_began": "with the molecule's Ru brought to an OH bonded to two Zr, and its C to a Zr atom bonded to six O", "bonds_to_form": ["Ru127–O119", "C139–Zr101"], "bonds_to_break": ["Ru127–C139"]}, "outcome": "One saddle was found on the path.", "doubts": ["Some of these results are doubtful; see the notes after them."], "values": [{"quantity": "barrier, from the bound molecule to the highest saddle", "eV": {"r²SCAN+rVV10": 2.0, "HSE06-D3(BJ)": 2.07, "optB88-vdW": 1.91, "rev-vdW-DF2": 1.99}, "agreement": "The slab's 4 methods with dispersion span 0.16 eV, or 8% of r²SCAN+rVV10's value."}, {"quantity": "energy of the highest saddle, from the reactants apart", "eV": {"r²SCAN+rVV10": 1.05, "HSE06-D3(BJ)": 1.02, "optB88-vdW": 0.96, "rev-vdW-DF2": 1.27}, "agreement": "The slab's 4 methods with dispersion agree on the sign, and span 0.31 eV, or 30% of r²SCAN+rVV10's value."}, {"quantity": "reaction energy with all the products on the surface, from the reactants apart", "eV": {"r²SCAN+rVV10": 0.27, "HSE06-D3(BJ)": 0.03, "optB88-vdW": 0.21, "rev-vdW-DF2": 0.52}, "agreement": "The slab's 4 methods with dispersion agree on the sign, and span 0.49 eV, or 181% of r²SCAN+rVV10's value."}], "notes": ["Where two minima follow each other on the path, the saddle between them wasn't located. They can differ in conformation or in bonding."], "states": [{"state": "the saddle", "is": "a saddle", "energy_eV": 1.05, "lengths_Å": {"Ru127–O119": 2.43, "C139–Zr101": 2.62, "Ru127–C139": 4.03}, "angles_deg": {"C139–Ru127–O119": 55, "Ru127–C139–Zr101": 118}, "imaginary_wavenumber_per_cm": 124, "bonded_neighbours_Å": {"Zr101": "O80 2.04, O106 2.05, O95 2.09, O112 2.11, O110 2.23, O90 2.30, C139 2.62", "O119": "H125 0.96, Zr97 2.14", "Ru127": "C145 1.84, C147 1.87, C130 2.24, C131 2.25, C132 2.30, C129 2.32, C128 2.39", "C139": "H144 1.09, H143 1.09, C138 1.48, Zr101 2.62"}, "bader_charges_e": {"Zr101": 2.63, "O119": -1.24, "Ru127": 0.89, "C139": -0.24, "sum over the atoms from the gas": -0.01}, "moments_muB": {"cell": 0.0, "C139": -0.47, "Ru127": 0.47}, "gap_eV": {"r²SCAN+rVV10": 0.5, "HSE06-D3(BJ)": 0.9}, "dipole_e_Å": 0.1, "other_bonds_since_the_reactants": "Zr103–O119 parted"}, {"state": "the path's end", "is": "a minimum", "energy_eV": 0.27, "lengths_Å": {"Ru127–O119": 2.08, "C139–Zr101": 2.37, "Ru127–C139": 4.25}, "bonded_neighbours_Å": {"Zr101": "O106 2.07, O112 2.12, O95 2.15, O110 2.19, O80 2.21, O90 2.33, C139 2.37", "O119": "H125 0.97, Ru127 2.08, Zr97 2.19", "Ru127": "C147 1.86, C145 1.87, C131 2.21, C130 2.22, C132 2.26, C129 2.29, C128 2.30, O119 2.08", "C139": "H143 1.10, H144 1.11, C138 1.54, Zr101 2.37"}, "bader_charges_e": {"Zr101": 2.63, "O119": -1.2, "Ru127": 1.03, "C139": -0.39, "sum over the atoms from the gas": 0.0}, "gap_eV": {"r²SCAN+rVV10": 1.61, "HSE06-D3(BJ)": 2.68}, "dipole_e_Å": 0.58, "other_bonds_since_the_reactants": "Zr103–O119 parted"}], "notes_on_the_results": {"doubts": ["Ru127–C139 parted between the path's start and intermediate 1, where no saddle was located, so the saddles given are those of other parts of the step.", "Intermediate 1 lies 1.89 eV above the path's start. No path up to it was converged, so a higher saddle may lie there.", "Another proposed path, which might be lower, came to nothing in DFT. The path has a hump, at which no saddle was found."]}}], "rates": {"about": "Rates are by transition-state theory, from each named method's energies on r²SCAN+rVV10's structures, with a value for each temperature. The spread is the range of the methods' logarithms. rev-vdW-DF2 and optB88-vdW are close kin, so their agreement shows little. Gases are ideal, with their translation, rigid rotation, symmetry number and spin. Calculated vibrations are r²SCAN+rVV10's harmonic ones, of the whole molecule and of the surface's light atoms that it engages. A small imaginary one counts as real, and any under 50 cm⁻¹ is raised to that. Estimated vibrations come from a rule of ours, which turns a gas's rigid motions into soft vibrations and is fitted to calculated ones, so their prefactors are only typical ones. On 919 calculated states, most of them outside that fit, it misses the free energy's thermal part by 12% on average (about 13-fold in a rate at 280 °C), and by far more with bulky ligands, so it's shifted to match a like calculated state where there is one. Every site is taken to cover 0.2 nm², to match the calculated one, to ignore its neighbours and to trap each molecule that strikes it while it's empty. Desorption follows from that by detailed balance. “At once” marks a constant over kT/h, about 10¹³ s⁻¹, where this theory fails and no spread is given. A reaction's rate is how fast an unreacted site is converted for good, if that were its only reaction. A product can fall back until its by-product leaves, or until a further step uses it up, which is assumed to take a second. Only the time that a site spends unreacted is counted, so a rate can exceed that step's. The rate includes the wait for a molecule, so it can't exceed the collisions, and methods that all reach that limit may still differ on the barrier. Tunnelling, other conformers and a weakly bound molecule's free gliding are left out, so the spread isn't the whole error. These are single steps on an ideal face, and not rates of growth.", "celsius": [150, 250, 350, 450], "gas_pressure_Pa": 10, "log10_collisions_with_a_site_per_second": [4.2, 4.2, 4.1, 4.1], "the_whole_molecule": {"vibrations": "calculated", "entropy_of_adsorption_J_per_mol_K_at_250_C_and_1_bar": -205, "desorption": {"log10_prefactor_per_second_at_250_C": 18.7, "arrhenius_activation_energy_eV_at_250_C": {"r²SCAN+rVV10": 0.84, "rev-vdW-DF2": 0.6, "optB88-vdW": 0.83, "HSE06-D3(BJ)": 0.93, "ωB97M-V": 0.84}, "log10_rate_constant_per_second": {"r²SCAN+rVV10": [8.6, 10.6, 11.9, 12.8], "rev-vdW-DF2": [11.6, 12.9, "at once", "at once"], "optB88-vdW": [8.8, 10.7, 11.9, 12.8], "HSE06-D3(BJ)": [7.5, 9.7, 11.1, 12.1], "ωB97M-V": [8.6, 10.5, 11.8, 12.7], "spread": [4.1, 3.2, null, null]}}, "log10_share_of_sites_taken_if_it_did_not_react": {"r²SCAN+rVV10": [-4.4, -6.4, -7.7, -8.7], "rev-vdW-DF2": [-7.3, -8.8, -9.7, -10.4], "optB88-vdW": [-4.5, -6.5, -7.8, -8.7], "HSE06-D3(BJ)": [-3.3, -5.5, -7.0, -8.0], "ωB97M-V": [-4.4, -6.4, -7.7, -8.7], "spread": [4.0, 3.3, 2.7, 2.4]}}, "reactions": [{"equation": "O–H* + RuCpEt(CO)₂ → O–RuEt(CO)₂* + CpH", "vibrations": "calculated", "over_its_transition_state_from_the_bound_molecule": {"log10_prefactor_per_second_at_250_C": 13.5, "arrhenius_activation_energy_eV_at_250_C": {"r²SCAN+rVV10": 1.19, "rev-vdW-DF2": 1.11, "optB88-vdW": 1.02, "HSE06-D3(BJ)": 1.19, "ωB97M-V": 1.64}, "log10_rate_constant_per_second": {"r²SCAN+rVV10": [-0.6, 2.1, 3.9, 5.2], "rev-vdW-DF2": [0.2, 2.8, 4.5, 5.7], "optB88-vdW": [1.4, 3.7, 5.3, 6.4], "HSE06-D3(BJ)": [-0.7, 2.0, 3.9, 5.2], "ωB97M-V": [-6.0, -2.3, 0.2, 2.1], "spread": [7.4, 6.0, 5.1, 4.3]}}, "log10_reverse_rate_constant_per_second": {"r²SCAN+rVV10": [12.2, 12.3, 12.4, 12.5], "rev-vdW-DF2": [12.3, 12.4, 12.5, 12.5], "optB88-vdW": [11.9, 12.0, 12.2, 12.3], "HSE06-D3(BJ)": [11.8, 12.0, 12.1, 12.2], "ωB97M-V": [10.8, 11.2, 11.4, 11.6], "spread": [1.5, 1.2, 1.1, 0.9]}, "desorption_of_its_by_product": {"log10_prefactor_per_second_at_250_C": 17.5, "arrhenius_activation_energy_eV_at_250_C": {"r²SCAN+rVV10": 0.87, "rev-vdW-DF2": 0.69, "optB88-vdW": 0.81, "HSE06-D3(BJ)": 0.9, "ωB97M-V": 0.94}, "log10_rate_constant_per_second": {"r²SCAN+rVV10": [7.1, 9.1, 10.5, 11.4], "rev-vdW-DF2": [9.3, 10.9, 12.0, 12.7], "optB88-vdW": [7.9, 9.8, 11.0, 11.9], "HSE06-D3(BJ)": [6.8, 8.9, 10.3, 11.2], "ωB97M-V": [6.3, 8.5, 9.9, 11.0], "spread": [3.0, 2.4, 2.1, 1.7]}}, "log10_chance_that_a_colliding_molecule_reacts_before_it_leaves": {"r²SCAN+rVV10": [-14.4, -11.7, -9.9, -8.6], "rev-vdW-DF2": [-14.3, -11.7, -10.0, -9.0], "optB88-vdW": [-11.4, -9.3, -7.9, -7.0], "HSE06-D3(BJ)": [-13.2, -10.7, -9.1, -7.9], "ωB97M-V": [-19.1, -15.5, -13.1, -11.4], "spread": [7.7, 6.2, 5.2, 4.4]}, "log10_rate_per_site_per_second_if_it_were_the_only_reaction": {"r²SCAN+rVV10": [-10.2, -7.6, -5.8, -4.6], "rev-vdW-DF2": [-10.1, -7.5, -5.9, -4.9], "optB88-vdW": [-7.1, -5.1, -3.8, -2.9], "HSE06-D3(BJ)": [-8.9, -6.6, -5.0, -3.8], "ωB97M-V": [-14.9, -11.3, -9.0, -7.3], "spread": [7.8, 6.2, 5.2, 4.4]}}, {"equation": "O–H* + RuCpEt(CO)₂ → O–Ru(C₅H₅)(CO)₂* + C₂H₆", "vibrations": "calculated and estimated", "over_its_transition_state_from_the_bound_molecule": {"log10_prefactor_per_second_at_250_C": 13.9, "log10_rate_constant_per_second": {"r²SCAN+rVV10": [-7.2, -3.2, -0.4, 1.5], "rev-vdW-DF2": [-5.4, -1.7, 0.8, 2.6], "optB88-vdW": [-5.1, -1.5, 1.0, 2.8], "HSE06-D3(BJ)": [-7.2, -3.1, -0.4, 1.6], "ωB97M-V": [-6.7, -2.8, -0.1, 1.8], "spread": [2.1, 1.7, 1.4, 1.3]}}, "log10_rate_per_site_per_second_if_it_were_the_only_reaction": {"r²SCAN+rVV10": [-11.7, -9.6, -8.2, -7.1], "rev-vdW-DF2": [-12.8, -10.5, -8.9, -7.8], "optB88-vdW": [-9.7, -8.0, -6.8, -6.0], "HSE06-D3(BJ)": [-10.5, -8.7, -7.4, -6.4], "ωB97M-V": [-11.1, -9.2, -7.8, -6.8], "spread": [3.1, 2.5, 2.1, 1.8]}}, {"equation": "RuCpEt(CO)₂ → Ru(C₅H₅)Et(CO)* + CO", "vibrations": "calculated and estimated", "over_its_transition_state_from_the_bound_molecule": {"log10_prefactor_per_second_at_250_C": 13.5, "log10_rate_constant_per_second": {"r²SCAN+rVV10": [-9.2, -4.9, -1.9, 0.2], "rev-vdW-DF2": [-8.4, -4.3, -1.4, 0.7], "optB88-vdW": [-7.7, -3.7, -0.9, 1.1], "HSE06-D3(BJ)": [-9.5, -5.1, -2.1, 0.0], "ωB97M-V": [-7.4, -3.4, -0.7, 1.3], "spread": [2.1, 1.7, 1.4, 1.3]}}, "log10_rate_per_site_per_second_if_it_were_the_only_reaction": {"r²SCAN+rVV10": [-13.7, -11.3, -9.7, -8.5], "rev-vdW-DF2": [-15.8, -13.0, -11.1, -9.7], "optB88-vdW": [-12.3, -10.2, -8.7, -7.7], "HSE06-D3(BJ)": [-12.9, -10.7, -9.1, -8.0], "ωB97M-V": [-11.8, -9.8, -8.4, -7.4], "spread": [4.0, 3.2, 2.7, 2.3]}}, {"equation": "RuCpEt(CO)₂ → Ru(C₅H₅)(CO)₂* + Et*", "note": "By r²SCAN+rVV10 at 150 °C its product mostly falls back, so its rate rests on the assumed further step, and would be higher if that is quicker.", "vibrations": "calculated and estimated", "over_its_transition_state_from_the_bound_molecule": {"log10_prefactor_per_second_at_250_C": 13.5, "log10_rate_constant_per_second": {"r²SCAN+rVV10": [-9.6, -5.2, -2.2, 0.0], "rev-vdW-DF2": [-9.4, -5.0, -2.0, 0.1], "optB88-vdW": [-8.4, -4.2, -1.4, 0.7], "HSE06-D3(BJ)": [-10.3, -5.8, -2.7, -0.4], "spread": [1.9, 1.6, 1.3, 1.1]}}, "log10_rate_per_site_per_second_if_it_were_the_only_reaction": {"r²SCAN+rVV10": [-17.3, -16.7, -16.3, -16.0], "rev-vdW-DF2": [-20.3, -19.2, -18.4, -17.8], "optB88-vdW": [-16.6, -16.2, -15.9, -15.6], "HSE06-D3(BJ)": [-14.5, -14.4, -14.4, -14.4], "spread": [5.8, 4.8, 4.0, 3.4]}}]}, "notes_on_the_results": {"doubts": ["Every OH bridges two Zr, whereas half of those on the like face of HfO₂ are terminal, so the two differ in their sites as well as their cation.", "D3's coefficients for Ru switch near these structures, by a step of about 0.12 eV for each such atom, so HSE06-D3(BJ)'s values are less sure."]}, "run_times": ["placing of the adsorbate's starts, by geometry alone: 7 s on 4 vCPUs (Intel Xeon).", "relaxations with a learned potential, and not DFT, 2 runs (148 atoms): 2 to 58 s each on one shared H100.", "anneals by molecular dynamics, and relaxations with a learned potential, and not DFT, 5 runs (137 to 148 atoms): 16 to 70 s each on one shared H100.", "search for poses with the learned potential PET-MAD-S 1.6.0 and D3 (148 atoms): 1,641 s on 16 vCPUs (Intel Xeon).", "r²SCAN+rVV10 relaxation, with the learned potential PET-MAD choosing the steps, 19 runs (126 to 148 atoms): 37 to 337 s each on 16 vCPUs (AMD EPYC, Intel Xeon).", "r²SCAN+rVV10 single point, with a search for lower electronic states, 34 runs (126 to 148 atoms): 90 to 1,322 s each on 16 vCPUs (AMD EPYC, Intel Xeon).", "r²SCAN+rVV10 relaxation of a molecule in the DFT code, with the learned potential PET-MAD choosing the steps, 4 runs (2 to 22 atoms): 24 to 84 s each on 8 vCPUs (AMD EPYC, Intel Xeon).", "r²SCAN+rVV10 single point of a molecule in the DFT code, with a search for lower electronic states, 4 runs (2 to 22 atoms): 15 to 122 s each on 8 vCPUs (AMD EPYC, Intel Xeon).", "search for the step's paths with the learned potential PET-MAD and D3(BJ), 4 runs (148 atoms): 3,761 to 6,093 s each on 32 vCPUs (AMD EPYC, Intel Xeon).", "first guesses at the step's saddles with the learned potential PET-MAD and D3(BJ), 4 runs (148 atoms): 439 to 537 s each on 16 vCPUs (AMD EPYC).", "searches for saddles and their ends with a learned potential, and not DFT, 12 runs (148 atoms): 24 to 648 s each on one shared H100.", "turning groups about their bonds, with no energies, 4 runs: 3 to 4 s each on 4 vCPUs (AMD EPYC).", "checks of the proposed structures with the learned potential PET-MAD and D3(BJ), 4 runs (148 atoms): 252 to 938 s each on 8 vCPUs (Intel Xeon).", "r²SCAN+rVV10 search for saddles and their ends in the DFT code, with the learned potential PET-MAD choosing the steps, 5 runs (148 atoms): 1,574 to 14,152 s each on 32 vCPUs (AMD EPYC, Intel Xeon).", "r²SCAN+rVV10 search for saddles and their ends in the DFT code, with the learned potential PET-MAD choosing the steps, 2 runs (148 atoms): 1,416 to 2,185 s each on 16 vCPUs (AMD EPYC, Intel Xeon).", "rev-vdW-DF2 single point, with a search for lower electronic states, 4 runs (126 to 148 atoms): 52 to 247 s each on 16 vCPUs (AMD EPYC, Intel Xeon).", "optB88-vdW single point, with a search for lower electronic states, 4 runs (126 to 148 atoms): 43 to 135 s each on 16 vCPUs (AMD EPYC).", "HSE06-D3(BJ) single point, with a search for lower electronic states, 3 runs (137 to 148 atoms): 562 to 677 s each on 16 vCPUs (AMD EPYC, Intel Xeon).", "ωB97M-V single point, with a search for lower electronic states, 3 runs (137 to 148 atoms): 2,226 to 2,804 s each on 16 vCPUs (AMD EPYC, Intel Xeon).", "rev-vdW-DF2 single point of a molecule in the DFT code, with a search for lower electronic states, 4 runs (2 to 22 atoms): 11 to 69 s each on 8 vCPUs (AMD EPYC, Intel Xeon).", "optB88-vdW single point of a molecule in the DFT code, with a search for lower electronic states, 4 runs (2 to 22 atoms): 12 to 156 s each on 8 vCPUs (AMD EPYC, Intel Xeon).", "HSE06-D3(BJ) single point of a molecule in the DFT code, with a search for lower electronic states (22 atoms): 9 s on one H200.", "ωB97M-V single point of a molecule in the DFT code, with a search for lower electronic states (22 atoms): 16 s on one H200.", "HSE06-D3(BJ) single point of a molecule in the DFT code, with a search for lower electronic states, 3 runs (2 to 11 atoms): 24 to 32 s each on 8 vCPUs (AMD EPYC, Intel Xeon).", "ωB97M-V single point of a molecule in the DFT code, with a search for lower electronic states, 3 runs (2 to 11 atoms): 26 to 71 s each on 8 vCPUs (AMD EPYC, Intel Xeon).", "HSE06-D3(BJ) single point, with a search for lower electronic states (126 atoms): 21 s on one H200.", "ωB97M-V single point, with a search for lower electronic states (126 atoms): 56 s on one H200.", "rev-vdW-DF2 single points on 5 structures in the DFT code, with a search for lower electronic states, 2 runs (148 atoms): 351 to 801 s each on 16 vCPUs (AMD EPYC, Intel Xeon).", "optB88-vdW single points on 5 structures in the DFT code, with a search for lower electronic states, 2 runs (148 atoms): 293 to 424 s each on 16 vCPUs (AMD EPYC, Intel Xeon).", "HSE06-D3(BJ) single points on 5 structures in the DFT code, with a search for lower electronic states, 2 runs (148 atoms): 3,660 to 5,425 s each on 16 vCPUs (Intel Xeon).", "ωB97M-V single points on 5 structures in the DFT code, with a search for lower electronic states, 2 runs (148 atoms): 8,650 to 8,977 s each on 16 vCPUs (AMD EPYC).", "rev-vdW-DF2 single points on 4 structures in the DFT code, with a search for lower electronic states (148 atoms): 517 s on 16 vCPUs (Intel Xeon).", "optB88-vdW single points on 4 structures in the DFT code, with a search for lower electronic states (148 atoms): 580 s on 16 vCPUs (Intel Xeon).", "HSE06-D3(BJ) single points on 4 structures in the DFT code, with a search for lower electronic states (148 atoms): 3,761 s on 16 vCPUs (Intel Xeon).", "ωB97M-V single points on 4 structures in the DFT code, with a search for lower electronic states (148 atoms): 24,601 s on 16 vCPUs (Intel Xeon).", "rev-vdW-DF2 single points on 3 structures in the DFT code, with a search for lower electronic states (148 atoms): 447 s on 16 vCPUs (Intel Xeon).", "optB88-vdW single points on 3 structures in the DFT code, with a search for lower electronic states (148 atoms): 180 s on 16 vCPUs (AMD EPYC).", "HSE06-D3(BJ) single points on 3 structures in the DFT code, with a search for lower electronic states (148 atoms): 2,502 s on 16 vCPUs (Intel Xeon).", "r²SCAN+rVV10 force constants by finite differences in the DFT code, 19 runs (126 to 148 atoms): 150 to 2,148 s each on 16 vCPUs (AMD EPYC, Intel Xeon).", "r²SCAN+rVV10 force constants by finite differences in the DFT code, 2 runs (11 to 22 atoms): 879 to 1,392 s each on 8 vCPUs (Intel Xeon)."]}